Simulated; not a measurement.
{"formula": "La3LuBeS7", "space_group": "P6_3", "property": "elastic stiffness", "method": {"name": "r²SCAN, from the stresses under strains of about 1% with the atoms relaxed, at 0 K", "program": "dft", "known_error": "In our tests of r²SCAN on semiconductors and insulators without moments, the bulk modulus was typically 6% from the measured one (167 crystals), and the shear modulus 4%, mostly too high (57)."}, "notes": ["The constants are the independent ones, in Voigt's notation, with x along a and y in the plane of a and b.", "The first three moduli are a polycrystal's, as Hill's means of Reuss's and Voigt's bounds, and they give the sound speeds and the Debye temperature. The hydrostatic bulk modulus is a single crystal's, in the limit of zero pressure. The minimum conductivity is Cahill's estimate of what vibrations alone would carry in the same solid fully disordered, at high temperature, and isn't the crystal's.", "An elastically stable crystal can still have unstable vibrations.", "The remaining notes are on the crystal's structure and ground state.", "The gap in r²SCAN is typically 20 to 30% too narrow, by our tests."], "structure": {"cell": {"a": 10.272, "c": 6.22}, "sites": [["La", "6c", 0.1397, 0.3968, 0], ["Lu", "2a", 0, 0, 0.2971], ["Be", "2b", "1/3", "2/3", 0.4118], ["S", "2b", "1/3", "2/3", 0.7585], ["S", "6c", 0.085, 0.2364, 0.5492], ["S", "6c", 0.1151, 0.5944, 0.2806]], "relaxed_in": "r²SCAN", "starting_structure": "a calculated one from the Materials Project"}, "values": {"bulk_modulus_GPa": 53.5, "shear_modulus_GPa": 31.6, "young_modulus_GPa": 79.1, "poisson_ratio": 0.25, "elastically_stable": true, "elastic_constants_GPa": {"C11": 101, "C12": 32.4, "C13": 34.0, "C33": 82.0, "C44": 31.7}, "density_g_per_cm3": 4.82, "hydrostatic_bulk_modulus_GPa": 53.3, "bulk_modulus_bounds_GPa": [53.3, 53.8], "shear_modulus_bounds_GPa": [31.4, 31.7], "universal_anisotropy_index": 0.05, "bulk_over_shear_modulus": 1.7, "young_moduli_along_x_y_z_GPa": [82.5, 82.5, 64.6], "linear_compressibilities_along_x_y_z_per_TPa": [5.59, 5.59, 7.56], "longitudinal_sound_speed_km_per_s": 4.45, "transverse_sound_speed_km_per_s": 2.56, "mean_sound_speed_km_per_s": 2.84, "debye_temperature_K": 295, "minimum_lattice_thermal_conductivity_W_per_m_K": 0.65}, "ground_state": {"method": "r²SCAN", "program": "dft", "energy_above_hull_meV_per_atom": 95, "magnetic_order": "none"}, "run_times": {"this_property": ["r²SCAN relaxation in a fixed cell for the elastic constants, 5 runs (24 atoms, 45 k-points): from 20 s (3 steps) to 66 s (5 steps) on 16 vCPUs (AMD EPYC), summing to 3.4 min."]}}